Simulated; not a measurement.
{"formula": "ScZr2Rh3", "space_group": "P4/mmm", "property": "plasma frequency and Fermi velocity", "method": {"name": "r²SCAN", "program": "The DFT code and BoltzTraP2 26.3.1", "known_error": "In our tests on 28 metals, its plasma frequencies missed the measured ones by 13% in the median and were mostly too high, most of all in the magnets Fe and FeSn, at 1.7 and 2.6 times the measured."}, "notes": ["BoltzTraP2 interpolated the bands from 462 irreducible k-points. The sums over the Fermi surface are at 300 K, without spin–orbit coupling. The plasma frequency is Drude's, unscreened. All electrons are taken to have one mean free path λ, which isn't calculated. Correlations that make electrons heavier are left out."], "values": {"plasma_frequency_eV": 5.53, "rms_fermi_velocity_1e5_m_per_s": 4.98, "resistivity_times_mean_free_path_1e-16_ohm_m2": 8.46, "lowest_plasma_frequency_eV": 5.4, "highest_plasma_frequency_eV": 5.78, "resistivity_times_mean_free_path_along_best_axis_1e-16_ohm_m2": 8.31, "resistivity_times_mean_free_path_along_worst_axis_1e-16_ohm_m2": 8.76}, "structure": {"cell": {"a": 3.226, "c": 9.99}, "sites": [["Sc", "1a", 0, 0, 0], ["Zr", "2g", 0, 0, 0.3306], ["Rh", "1d", 0.5, 0.5, 0.5], ["Rh", "2h", 0.5, 0.5, 0.1659]], "relaxed_in": "r²SCAN", "starting_structure": "a calculated one from the Alexandria database"}, "ground_state": {"method": "r²SCAN", "program": "dft", "energy_above_hull_meV_per_atom": 50, "magnetic_order": "none"}, "notes_on_the_results": {"notes": ["The plasma frequency is 5.40 eV in the ab plane and 5.78 along c, with a root mean square of 5.53. On their own k-mesh, these sums have 0.82 states per eV and atom at the Fermi level.", "The resistivity times λ is 8.31 × 10⁻¹⁶ Ω m² in the ab plane and 8.76 along c, with a harmonic mean of 8.46."]}, "run_times": {"this_property": ["r²SCAN single point with band energies, 4 runs (6 atoms, 432 k-points): from 14 s (bands at 84 k-points) to 23 s (bands at 320 k-points) on 4 vCPUs (AMD EPYC), summing to 74 s.", "r²SCAN single point with band energies (6 atoms, 432 k-points, bands at 462 k-points): 9 s on 16 vCPUs (AMD EPYC).", "BoltzTraP2, band interpolation and Boltzmann transport, 3 runs (6 atoms, 7 bands): from 7 s (84 irreducible k-points) to 8 s (462 irreducible k-points) on 4 vCPUs (Intel Xeon), summing to 23 s.", "Together these used 8.9 vCPU-minutes."]}}